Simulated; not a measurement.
{"formula": "NaAg2AuCl8", "space_group": "P2/m", "property": "effective masses", "method": {"name": "r²SCAN+rVV10 without spin–orbit coupling or phonons, as the bare bands' conductivity masses, averaged over each edge's carriers at 300 K", "program": "The DFT code and BoltzTraP2 26.3.1"}, "notes": ["A carrier's mass is the harmonic mean over directions.", "The distance to the next band is the least at one k-point, among the states within 0.1 eV of the edge.", "The moments are held in their order, which a real crystal may have lost at 300 K. Another order, even of nearly the same energy, can halve or double a heavy mass.", "The remaining notes are on the crystal's structure and ground state.", "Without a U, the gap in r²SCAN+rVV10 of a compound with moments on an open d shell can be several times too narrow.", "r²SCAN+rVV10 can choose the wrong magnetic order, or give one to a crystal that really has none."], "caution": "Some of these results are doubtful; see the notes after them.", "structure": {"cell": {"a": 6.005, "b": 7.329, "c": 6.901, "beta": 91.05}, "sites": [["Na", "1a", 0, 0, 0], ["Ag", "2l", 0.5, 0.253, 0.5], ["Au", "1b", 0, 0.5, 0], ["Cl", "2m", 0.279, 0, 0.6379], ["Cl", "2n", 0.2673, 0.5, 0.6231], ["Cl", "4o", 0.2367, 0.2803, 0.1286]], "relaxed_in": "r²SCAN+rVV10", "starting_structure": "a calculated one from the Alexandria database"}, "values": {"electron_mass_mₑ": 9.2, "electron_masses_by_direction_mₑ": {"along b": 4.5, "at 20° from [10−1]": 12, "at 12° from [101]": "over 50"}, "electron_density_of_states_mass_mₑ": 11, "effective_density_of_conduction_states_at_300_K_per_cm3": 9.2e+20, "distance_to_the_next_conduction_band_of_its_spin_eV": 0.0, "hole_mass_mₑ": 7.5, "hole_masses_by_direction_mₑ": {"along b": 3.6, "at 14° from [10−1]": 10, "at 6° from [101]": 44}, "hole_density_of_states_mass_mₑ": 11, "effective_density_of_valence_states_at_300_K_per_cm3": 9.4e+20, "distance_to_the_next_valence_band_of_its_spin_eV": 0.0}, "ground_state": {"method": "r²SCAN+rVV10", "program": "dft", "energy_above_hull_meV_per_atom": 32, "magnetic_order": "antiferromagnetic"}, "notes_on_the_results": {"notes": ["The gap of these bands, 0.63 eV, is well under HSE06's, 1.62, so their edges may be other states than the real ones, or have other shapes.", "The magnetic cell is twice as large as the crystal's primitive cell. That folds the bands, so the next band can be the same one, brought from another wavevector.", "The remaining notes are on the crystal's structure and ground state.", "The crystal's strongest bonds, judged by their lengths, formed layers before its relaxation, and now form a three-dimensional network."], "on_the_method": {"known_error": "We have no test on magnets or on bands as narrow as its electrons' and holes', whose masses depend strongly on the functional, and whose real carriers often hop as small polarons."}}, "run_times": {"this_property": ["r²SCAN+rVV10 single point with band energies, 7 runs (24 atoms, 64 k-points, spin-polarised): from 18 s (bands at 27 k-points) to 3.0 min (bands at 320 k-points) on 16 vCPUs, summing to 8.8 min.", "BoltzTraP2, band interpolation and Boltzmann transport (24 atoms, 10 bands, 496 irreducible k-points): 14 s on 4 vCPUs (Intel Xeon).", "Together these used 2.4 vCPU-hours."]}}